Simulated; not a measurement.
{"formula": "Na4PuO4(OH)3·2H2O", "space_group": "P-1", "property": "relaxed structure and formation energy", "method": {"name": "r²SCAN+U (U = 1 eV on Pu)", "program": "dft", "known_error": "On 18 oxides and halides of Np and Pu in our tests, each left out of the fit of its elements' energies, it missed measured formation enthalpies by 0.04 eV per atom on average, but, partly against estimated enthalpies, it put some halides 0.05 to 0.27 too low."}, "notes": ["The values with spin–orbit coupling rest on a further run, with no atom moved and the spins started along c. All the others leave it out.", "The hull is built from a list of measured and predicted phases of these elements, in the same method. Most of those were relaxed by a learned potential and then loosely by DFT, which in a few left the potential's cell as it was.", "The energies of the metals with a U, and of O₂, F₂ and Cl₂, each have a shift that is fitted to measured formation enthalpies.", "The density takes Pu's mass number as 244.", "The formation energy leaves out zero-point energy, which matters with so much hydrogen.", "A label such as Na1 counts that element's sites, in the structure's order.", "The formation energy is relative to bcc Na, Pu's fitted energy, O₂'s fitted energy and H₂ molecules.", "Our list of phases has no other structure of this formula, so none was compared.", "The moments on plutonium are the spins alone, without the orbital moment, which opposes the spin and is usually as large or larger. The real moments on plutonium, and their order, may be quite different, or they may vanish.", "Plutonium has no stable isotope, so this crystal is radioactive.", "The formation energy isn't corrected for spin–orbit coupling.", "In our tests on NpO₂ and PuO₂, the gap in r²SCAN+U was 0.9 to 1.4 eV too narrow (against the measured gaps in McCleskey et al., J. Appl. Phys. 113, 013515, 2013).", "With spin–orbit coupling a gap in r²SCAN+U is usually too narrow, so it needn't be nearer the real one than the gap without.", "r²SCAN+U can choose the wrong magnetic order, or give one to a crystal that really has none."], "caution": "Some of these results are doubtful; see the notes after them.", "values": {"formation_energy_eV_per_atom": -1.651, "energy_above_hull_meV_per_atom": 0, "band_gap_eV": 2.44, "gap_is_direct": false, "least_direct_gap_eV": 2.55, "density_g_per_cm3": 3.54, "volume_Å3_per_atom": 10.89, "magnetic_order": "ferromagnetic", "kind_of_order_is_decided_in_this_method": false, "net_moment_μB_per_formula_unit": 1.0, "band_gap_with_spin_orbit_eV": 2.02, "dimensions_of_bonding": 3, "is_polar": false, "nearest_neighbours_Å": {"O–H": 0.97, "Pu–O": 1.87, "Na–O": 2.31}, "neighbours": {"Na1, Na3 and Na4": "6 O at 2.31 to 2.51 Å [NaO₆ octahedron, angles 66 to 109°]", "Na2": "6 O (5 at 2.32 to 2.54 and 1 at 2.86 Å)", "Pu": "6 O (4 at 1.87 to 1.90 and 2 at 2.31 to 2.35 Å) [PuO₆ octahedron, uneven bonds, angles 87 to 94°]", "O1": "1 H at 0.97 Å, 1 Pu at 2.31 Å and 3 Na (1 at 2.34, 1 at 2.36 and 1 at 2.54 Å)", "O2": "1 Pu at 1.90 Å and 4 Na (2 at 2.44, 1 at 2.47 and 1 at 2.50 Å)", "O3 and O8": "1 H at 1.77 to 1.85 Å (bonded to another atom), 1 Pu at 1.87 to 1.88 Å and 2 Na at 2.36 to 2.42 Å", "O4": "1 H at 0.97 Å and 2 Na at 2.38 Å (Na–O–Na 88°)", "O5 and O7": "2 H at 0.98 to 1.02 Å (105 to 107° apart) and 2 Na at 2.31 to 2.34 Å (Na–O–Na 93°)", "O6": "1 H at 0.97 Å, 1 Pu at 2.35 Å and 4 Na (1 at 2.44, 1 at 2.46 and 2 at 2.49 Å)", "O9": "1 Pu at 1.87 Å and 3 Na (1 at 2.40, 1 at 2.51 and 1 at 2.86 Å)", "H1, H2 and H5": "1 O at 0.97 to 0.98 Å, facing 1 O at 1.77 to 1.95 Å (O–H···O 159 to 178°)", "H3 and H7": "1 O at 1.00 to 1.02 Å, facing 1 O at 1.57 to 1.66 Å (O–H···O 168 to 179°)", "H4": "1 O at 0.97 Å, facing 1 O at 2.02 Å (O–H···O 168°)", "H6": "1 O at 0.97 Å, facing 1 O at 2.33 Å (O–H···O 138°)"}, "shortest_distances_of_other_pairs_Å": {"Na–Na": 3.29, "Na–Pu": 3.38}, "lowest_mixture_of_other_formulas": [{"formula": "NaOH·4H2O", "space_group": "C2", "share_of_atoms": 0.556, "formation_energy_eV_per_atom": -1.196, "structure_is_from": "the Materials Project"}, {"formula": "Na5PuO6", "space_group": "C2/m", "share_of_atoms": 0.233, "formation_energy_eV_per_atom": -2.155, "structure_is_by_analogy": true}, {"formula": "Na2PuO4", "space_group": "Pbam", "share_of_atoms": 0.198, "formation_energy_eV_per_atom": -2.438, "structure_is_by_analogy": true}, {"formula": "O2", "share_of_atoms": 0.014}], "energy_above_that_mixture_meV_per_atom": -3}, "measured": ["Measured at 100 K: a = 5.918 Å, b = 8.074 Å, c = 10.870 Å, α = 105.01°, β = 101.22° and γ = 105.76° (Grigoriev and Krot, Acta Crystallographica C, 2009; COD 2017427). The relaxed volume is 1.2% smaller. In the measured cell, the relaxed fractional coordinates put every atom but H within 0.04 Å of its measured place, and every H within 0.28 Å. A measured place of H is often rough, above all where it was found with X-rays, which hardly see H and put it too near the atom that it is bonded to.", "Measured: volume 11.02 Å³/atom (100 K, diffraction)."], "structure": {"cell": {"a": 5.903, "b": 8.034, "c": 10.827, "alpha": 104.4, "beta": 101.23, "gamma": 106.4}, "sites": [["Na", "2i", 0.0238, 0.2189, 0.0932], ["Na", "2i", 0.1139, 0.352, 0.4252], ["Na", "2i", 0.2894, 0.033, 0.584], ["Na", "2i", 0.4464, 0.1588, 0.9244], ["Pu", "2i", 0.1353, 0.9141, 0.2483], ["O", "2i", 0.017, 0.1981, 0.5966], ["O", "2i", 0.0784, 0.9479, 0.747], ["O", "2i", 0.1082, 0.2721, 0.8961], ["O", "2i", 0.2511, 0.5808, 0.6373], ["O", "2i", 0.2561, 0.6325, 0.8836], ["O", "2i", 0.2915, 0.0362, 0.0932], ["O", "2i", 0.3156, 0.4509, 0.2794], ["O", "2i", 0.3515, 0.7809, 0.2408], ["O", "2i", 0.3776, 0.1031, 0.3916], ["H", "2i", 0.0875, 0.3306, 0.6316], ["H", "2i", 0.2054, 0.5099, 0.8912], ["H", "2i", 0.2535, 0.6135, 0.7865], ["H", "2i", 0.3518, 0.6878, 0.6223], ["H", "2i", 0.3264, 0.5689, 0.2669], ["H", "2i", 0.4273, 0.1471, 0.1474], ["H", "2i", 0.4889, 0.4546, 0.3102]], "relaxed_in": "r²SCAN+U (U = 1 eV on Pu)", "before_relaxation": {"source": "a measured one from the Crystallography Open Database", "space_group": "P-1", "cell": {"a": 5.918, "b": 8.074, "c": 10.87, "alpha": 105.01, "beta": 101.22, "gamma": 105.76}, "sites": [["Na", "2i", 0.0219, 0.2193, 0.0943], ["Na", "2i", 0.1163, 0.3525, 0.4269], ["Na", "2i", 0.2882, 0.0323, 0.5842], ["Na", "2i", 0.4463, 0.1595, 0.9261], ["Pu", "2i", 0.1361, 0.9147, 0.2479], ["O", "2i", 0.0143, 0.1965, 0.5994], ["O", "2i", 0.0793, 0.9466, 0.7473], ["O", "2i", 0.1062, 0.2711, 0.898], ["O", "2i", 0.252, 0.581, 0.6367], ["O", "2i", 0.259, 0.6325, 0.8839], ["O", "2i", 0.2897, 0.0351, 0.0951], ["O", "2i", 0.3122, 0.4519, 0.2812], ["O", "2i", 0.3529, 0.7821, 0.2401], ["O", "2i", 0.3756, 0.1042, 0.393], ["H", "2i", 0.051, 0.3, 0.614], ["H", "2i", 0.21, 0.535, 0.891], ["H", "2i", 0.271, 0.622, 0.807], ["H", "2i", 0.326, 0.662, 0.624], ["H", "2i", 0.332, 0.556, 0.275], ["H", "2i", 0.391, 0.12, 0.145], ["H", "2i", 0.462, 0.456, 0.308]]}}, "notes_on_the_results": {"notes": ["DFT reaches this structure both by itself and after a learned potential has taken the relaxation's first steps. No distortion of lower symmetry was looked for, except any that an order of spins or orbitals brings, so the crystal may be unstable against one.", "The lowest orders that were compared lie within 1 meV per magnetic atom of each other, so in this method the crystal would order only below about 10 K, if at all, unless other pairs of spins couple more strongly.", "The relaxed crystal is itself among the listed phases, one from the Materials Project, and the Materials Project or the COD lists a sample in its space group.", "The magnetic order is undecided, since the lowest states are too close to rank with confidence.", "Occupations of the f shells' natural orbitals, out of 1 for each spin, with U = 1 eV on Pu: Pu, majority 0.99, 0.60, 0.58, 0.29, 0.25, 0.22, 0.19 and minority 0.51, 0.48, 0.24, 0.21, 0.20, 0.19, 0.00. These 5f orbitals are found without spin–orbit coupling, which would mix them, so the real states are combinations of them.", "The electrons with a U may settle in several states, and this is the lowest that a search found in this cell.", "The band gap runs from the top of the valence bands at the zone-boundary point k = (0, 0, 0.5) in the minority spin to the bottom of the conduction bands at the zone-boundary point k = (0.5, −0.5, 0) in the other. The least direct gap within one spin lies at the zone-boundary point k = (0.5, −0.5, 0). Here k is in the reciprocal axes of the conventional cell."]}, "run_times": {"relaxation_and_ground_state": ["The learned potential PET-OMat, first guess at the structure, which DFT may not use (42 atoms): 17 s on 4 vCPUs (AMD EPYC).", "r²SCAN+U single point, 33 runs: from 20 s (42 atoms, 24 k-points, spin-polarised, light settings) to 3.6 min (42 atoms, 112 k-points, spin-polarised) on 16 vCPUs (AMD EPYC), summing to 26 min.", "r²SCAN+U search for the lowest filling of the orbitals, 3 runs (42 atoms, 8 k-points, spin-polarised, light settings): 15 to 18 s each on 16 vCPUs (AMD EPYC), summing to 49 s.", "r²SCAN+U relaxation, 2 runs (42 atoms, spin-polarised, 9 steps): 3.0 min (18 k-points) and 3.8 min (24 k-points) on 16 vCPUs (AMD EPYC).", "r²SCAN+U single point with band energies, 3 runs (42 atoms, spin-polarised): from 42 s (18 k-points, bands at 16 k-points) to 2.9 min (112 k-points, bands at 47 k-points) on 16 vCPUs (AMD EPYC), summing to 6.0 min.", "r²SCAN+U+SOC single point with band energies, 2 runs (42 atoms, 18 k-points): 5.4 min (bands at 16 k-points) and 53 min (with a search for the band edges over many further k-points) on 16 vCPUs (AMD EPYC).", "Together these used 26 vCPU-hours."]}}